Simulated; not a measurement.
{"formula": "Nb3Ag2", "space_group": "I4/mmm", "property": "electric field gradients and quadrupole couplings", "method": {"name": "r²SCAN", "program": "dft", "known_error": "In our tests on 74 crystals, 83 quadrupole couplings of various elements lay typically 10% from the measured ones, and within 25% four times in five, though small ones can be far off."}, "notes": ["The gradients are for atoms at rest. Vzz is the tensor's principal value of largest size. A coupling is the size of eQVzz/h, for the isotope's tabulated quadrupole moment Q (Stone, IAEA, INDC(NDS)-0833, 2021). A site's number counts its element's sites in the structure's order."], "caution": "Some of these results are doubtful; see the notes after them.", "structure": {"cell": {"a": 3.374, "c": 15.528}, "sites": [["Nb", "2a", 0, 0, 0], ["Nb", "4e", 0, 0, 0.4039], ["Ag", "4e", 0, 0, 0.2027]], "relaxed_in": "r²SCAN", "starting_structure": "a calculated one from the Open Quantum Materials Database"}, "values": {"sites": {"Nb1": {"Vzz_1e21_V_per_m2": 5.65, "asymmetry": 0.0, "Vzz_axis": "along c (towards a neighbouring Ag)", "isotope": "93Nb", "quadrupole_coupling_size_MHz": 43.7, "highest_NQR_line_MHz": 7.28}, "Nb2": {"Vzz_1e21_V_per_m2": 3.79, "asymmetry": 0.0, "Vzz_axis": "along c (along its bonds to Ag and Nb)", "isotope": "93Nb", "quadrupole_coupling_size_MHz": 29.3, "highest_NQR_line_MHz": 4.88}, "Ag": {"Vzz_1e21_V_per_m2": -2.02, "asymmetry": 0.0}}}, "ground_state": {"method": "r²SCAN", "program": "dft", "energy_above_hull_meV_per_atom": 112, "magnetic_order": "none"}, "notes_on_the_results": {"notes": ["By Löwdin's projections, Nb1's d orbitals hold 4.44 electrons, and dxy + dx²−y² − (dxz + dyz)/2 − dz² is +0.02, with z along the axis of Vzz; Nb2's d orbitals hold 4.36 electrons, and dxy + dx²−y² − (dxz + dyz)/2 − dz² is +0.05, with z along the axis of Vzz. These counts move charge from anions to cations, so they compare only between sites with like neighbours, and to about 0.03 electron. A positive imbalance makes Vzz more positive, but uneven p orbitals, which aren't counted, often outweigh it.", "At Ag, a coarser mesh of k-points may change the gradient by up to a quarter, or by 0.04 × 10²¹ V/m² where it is small."]}, "run_times": {"this_property": ["r²SCAN single point with electric field gradients, 2 runs (5 atoms): 17 s (2,048 k-points) and 25 s (4,608 k-points) on 4 vCPUs (AMD EPYC).", "r²SCAN single point (5 atoms, 1,125 k-points): 12 s on 4 vCPUs (AMD EPYC).", "Together these used 3.6 vCPU-minutes."]}}